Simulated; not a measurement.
{"formula": "(O2)Mn2F9", "space_group": "C2/c", "property": "magnetic ground state among collinear orders", "method": {"name": "r²SCAN+U+rVV10 (U = 1.7 eV on Mn)", "program": "dft", "known_error": "On oxides and halides with a U in our tests, it told rightly whether a magnet has a net moment or is an antiferromagnet in 158 of 184, missed measured ordered moments by 0.3 μB on average, and gave an order to 10 of 11 that really have none. Its competing phases and elements may have used one too. Put on one zero, their energies agreed within 0.13 meV per atom in nine of ten, but about one magnetic run in fifty ended in another state."}, "notes": ["The moments are spins alone, and a site's is that within a sphere whose radius is about 0.4 of its atom's shortest bond.", "A label such as Mn1 counts that element's sites, in the structure's order.", "In our tests on five chlorides and bromides, the gap in r²SCAN with a U was up to 1.5 eV too narrow. We have tested no fluoride, whose gap may be several eV too narrow."], "caution": "Some of these results are doubtful; see the notes after them.", "structure": {"cell": {"a": 17.18, "b": 8.198, "c": 9.107, "beta": 101.59}, "sites": [["Mn", "8f", 0.0739, 0.244, 0.0549], ["Mn", "8f", 0.1261, 0.3668, 0.4361], ["O", "8f", 0.1899, 0.0526, 0.7168], ["O", "8f", 0.1946, 0.1248, 0.8244], ["F", "8f", 0.0382, 0.246, 0.4785], ["F", "8f", 0.0647, 0.4419, 0.9476], ["F", "8f", 0.0707, 0.1411, 0.8857], ["F", "8f", 0.072, 0.0613, 0.1547], ["F", "8f", 0.0738, 0.3668, 0.2296], ["F", "8f", 0.1643, 0.3766, 0.6269], ["F", "8f", 0.1731, 0.1846, 0.4134], ["F", "8f", 0.1773, 0.2508, 0.0914], ["F", "8f", 0.2023, 0.4875, 0.3938]], "relaxed_in": "r²SCAN+U+rVV10 (U = 1.7 eV on Mn)", "starting_structure": "a calculated one from the Materials Project"}, "values": {"magnetic_order": "antiferromagnetic", "kind_of_order_is_decided_in_this_method": true, "net_moment_μB_per_formula_unit": 0.0, "site_moments_μB": {"Mn1": [2.41, -2.41], "Mn2": [2.4, -2.4], "O1": [0.29, -0.29], "O2": [0.31, -0.31], "F6": [0.04, -0.04], "F7": [0.05, -0.05], "F8": [0.04, -0.04]}, "list_of_orders": [{"order": "the ground state's order (spins opposed in none of the Mn1–Mn2 pairs at 3.55 Å, all at 3.60 Å, none of the Mn2–Mn2 pairs at 4.60 Å and all at 4.93 Å)", "energy_meV_per_magnetic_atom": -2.6}, {"order": "spins opposed in all of the Mn1–Mn2 pairs at 3.55 Å, all at 3.60 Å, all of the Mn2–Mn2 pairs at 4.60 Å and none at 4.93 Å", "energy_meV_per_magnetic_atom": -0.4}, {"order": "parallel spins", "energy_meV_per_magnetic_atom": 0}]}, "ground_state": {"method": "r²SCAN+U+rVV10", "program": "dft", "energy_above_hull_meV_per_atom": 0}, "notes_on_the_results": {"notes": ["By their coarse meshes of k-points, the list's energies can be several meV off.", "Spins are parallel out to 3.55 Å, and opposed in all of the Mn1–Mn2 pairs at 3.60 Å and in none of the Mn2–Mn2 pairs at 4.60 Å. The pairs that F bridges at over 140° are Mn–F–Mn at 3.60 Å (143°), all opposed.", "This is the lowest state found from 53 collinear starts. The list's distances and energies, per Mn, are from rougher runs with fewer k-points, on the structure relaxed from parallel spins. With the two compared states relaxed and with the full k-points, this state lies 2.7 meV per Mn below parallel spins. The list leaves out further states, from +0.2 up."]}}